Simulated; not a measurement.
{"formula": "MoF5", "space_group": "C2/m", "property": "relaxed structure and ground state", "method": {"name": "rVV10", "program": "VASP 6.6.1", "in_general": "The crystal is relaxed with density functional theory in VASP, a plane-wave PAW code, using rVV10, a nonlocal van der Waals functional, with spin. DFT starts from a learned potential's guess (PET-MAD or PET-OMat) where that lies near the starting structure, and from the starting structure too where the guess goes far. A few collinear magnetic orders are tried wherever a moment survives, and the relaxation keeps the starting symmetry unless such an order lowers it. All this is at 0 K, for perfectly ordered crystals, without zero-point energy, spin–orbit coupling or a Hubbard U. VASP gives the energies, forces and stresses, and our own optimiser moves the atoms and the cell, with the stress corrected for the finite cutoff."}, "values": {"volume_Å3_per_atom": 14.05, "density_g_per_cm3": 3.76, "formation_energy_eV_per_atom": -2.586, "band_gap_eV": 0.35, "least_direct_gap_eV": 0.35, "magnetic_order": "ferrimagnetic", "net_spin_moment_μB_per_formula_unit": 0.0, "largest_atomic_spin_moment_μB": 0.45}, "structure": {"cell": {"a": 9.493, "b": 14.267, "c": 5.028, "beta": 98.13}, "sites": [["Mo", "4g", 0, 0.206, 0], ["Mo", "4i", 0.2601, 0, 0.7446], ["F", "4i", 0.1306, 0, 0.4345], ["F", "4i", 0.3424, 0, 0.0989], ["F", "8j", 0.1108, 0.1881, 0.3274], ["F", "8j", 0.1174, 0.2963, 0.8769], ["F", "8j", 0.1274, 0.1022, 0.8695], ["F", "8j", 0.1249, 0.406, 0.3652]], "relaxed_in": "rVV10", "starting_structure": "a calculated one from the Materials Project", "before_relaxation": {"space_group": "C2/m", "cell": {"a": 9.505, "b": 14.109, "c": 5.052, "beta": 96.62}, "sites": [["Mo", "4g", 0, 0.2069, 0], ["Mo", "4i", 0.2596, 0, 0.7422], ["F", "4i", 0.1328, 0, 0.4434], ["F", "4i", 0.3372, 0, 0.0886], ["F", "8j", 0.1055, 0.1878, 0.3192], ["F", "8j", 0.1186, 0.2966, 0.8807], ["F", "8j", 0.1272, 0.1024, 0.8696], ["F", "8j", 0.1272, 0.4053, 0.3667]]}}, "notes_on_the_results": {"notes": ["Relaxed MoF₅: space group C2/m, 24 atoms in the primitive cell, 14.05 Å³ per atom, 3.76 g/cm³", "Neighbours: Mo1 and Mo2 have 6 F at 1.84 to 2.08 Å [MoF₆ octahedron, uneven bonds, angles 84 to 96°]. F1, F2, F3, F4 and F6 have 1 Mo at 1.84 to 1.87 Å. F5 has 2 Mo at 2.08 Å (178° apart).", "The strongest bonds, judged by their lengths, form separate Mo₄F₂₀ groups, and the shortest contact between those is F–F at 2.65 Å.", "Formation energy: −2.586 eV per atom, from bcc Mo (space group Im-3m) and F₂ molecules.", "Magnetism: ferrimagnetic, with no net moment. Its opposed Mo moments are equal, as in an antiferromagnet, and it counts as ferrimagnetic only because no symmetry relates their sites. Spins are opposed in all of the Mo1–Mo2 pairs at 4.16 Å and in all at 4.86 Å. The pairs that F bridges at over 140° are Mo–F–Mo at 4.16 Å (178°), all opposed. The moments within atomic spheres, whose radii are about 0.4 of each atom's shortest bond and so grow with it, are Mo1 0.45, Mo2 −0.45, F4 0.06, F6 −0.06 μB.", "No state is clearly lower than this one, of those found from 15 collinear starts. On the structure relaxed from parallel spins, rougher runs with fewer k-points give the states these energies in meV per Mo, by the share of pairs that are opposed: all of Mo1–Mo2 at 4.17 Å, half at 4.85 Å and all of Mo1–Mo1 at 5.01 Å, −38; all of Mo1–Mo2 at 4.17 Å, all at 4.85 Å and all of Mo1–Mo1 at 5.01 Å, −37; this order (all of Mo1–Mo2 at 4.17 Å, all at 4.85 Å and none of Mo1–Mo1 at 5.01 Å), −37; parallel, 0. With each relaxed and with the full k-points, this state lies 38 meV per Mo below parallel spins. The list leaves out further states, from −36 up. In the list, the state at 0 is a metal.", "Band gap (rVV10): 0.35 eV, direct, at the zone-boundary point k = (0.5, 0.5, −0.5). Both edges belong to the spin of the negative moments. The valence bands are as high at Γ, to within 0.01 eV. The conduction bands are as low at a point near k = (0.63, 0.06, −0.53), to within 0.01 eV. Here k is in the reciprocal axes of the conventional cell."]}, "run_times": {"this_calculation": ["VASP, rVV10 single point, 20 runs (light settings): from 1.8 min (24 atoms, 16 k-points, spin-polarised) to 13 min (48 atoms, 24 k-points, spin-polarised) on 32 vCPUs, summing to 1.9 h.", "The learned potential PET-OMat, finite-difference Hessian to precondition DFT's relaxation, 8 runs: from 14 s (24 atoms) to 21 s (48 atoms) on 4 vCPUs (AMD EPYC), summing to 2.2 min.", "VASP, rVV10 relaxation, 8 runs (spin-polarised): from 13 min (24 atoms, 36 k-points, 5 steps) to 2.1 h (48 atoms, 48 k-points, 5 steps) on 32 vCPUs, summing to 6.0 h.", "VASP, rVV10 single point with band energies (24 atoms, 96 k-points, bands at 152 k-points, spin-polarised): 14 min on 32 vCPUs (Intel Xeon).", "Together these used 259 vCPU-hours."]}}